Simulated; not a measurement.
{"formula": "CoNi2Al3", "space_group": "P4/mmm", "property": "electric field gradients and quadrupole couplings", "method": {"name": "r²SCAN", "program": "our DFT code", "known_error": "In our tests on 74 crystals, none a known magnet or with a U, 83 quadrupole couplings lay typically 10% from the measured ones, but small ones can be far off, and in four salts with nearly degenerate d orbitals Fe's Mössbauer splittings were mostly 1.6 to 3 times too large."}, "notes": ["The gradients are for atoms at rest. Vzz is the tensor's principal value of largest size. A coupling is the size of eQVzz/h, for the isotope's tabulated quadrupole moment Q (Stone, IAEA, INDC(NDS)-0833, 2021). A site's number counts its element's sites in the structure's order.", "The gradient at Ni is less sure than the known error says. In our repeats of gradients over 0.3 × 10²¹ V/m² that passed our other checks, our DFT code's and VASP's sizes differed by over a quarter at 17 of 48 sites of Ni and 12 of 44 of Ir, against 4% of all others.", "The gradients are those of the magnetic state, whose order, uneven filling of the orbitals or slight distortion can give a site a gradient or an asymmetry that the structure's symmetry forbids. Where it makes a site's atoms differ, the largest is given. An NQR line leaves out the hyperfine field of that order, which would split it.", "The remaining notes are on the crystal's structure and ground state.", "r²SCAN puts the magnetic metals Cr, Fe and Co too low in energy beside many of their compounds, so one that has been made can seem unstable, most of all where that element is among its competing phases.", "r²SCAN can give a metal moments that are too large, or that the real one lacks, and can choose the wrong order."], "caution": "Some of these results are doubtful; see the notes after them.", "structure": {"cell": {"a": 2.881, "c": 8.431}, "sites": [["Co", "1a", 0, 0, 0], ["Ni", "2g", 0, 0, 0.3345], ["Al", "1d", 0.5, 0.5, 0.5], ["Al", "2h", 0.5, 0.5, 0.1632]], "relaxed_in": "r²SCAN", "starting_structure": "a calculated one from the Alexandria database"}, "values": {"sites": {"Co": {"Vzz_1e21_V_per_m2": 0.84, "asymmetry": 0.0, "isotope": "59Co", "quadrupole_coupling_size_MHz": 8.56, "highest_NQR_line_MHz": 1.84}, "Ni": {"Vzz_1e21_V_per_m2": 0.23, "asymmetry": 0.0, "isotope": "61Ni", "quadrupole_coupling_size_MHz": 0.908, "highest_NQR_line_MHz": 0.454}, "Al1": {"Vzz_1e21_V_per_m2": 0.1, "asymmetry": 0.0, "Vzz_axis": "along c", "isotope": "27Al", "quadrupole_coupling_size_MHz": 0.365, "highest_NQR_line_MHz": 0.11}, "Al2": {"Vzz_1e21_V_per_m2": 0.05, "asymmetry": 0.0, "Vzz_axis": "along c (towards a neighbouring Al)", "isotope": "27Al", "quadrupole_coupling_size_MHz": 0.194, "highest_NQR_line_MHz": 0.058}}}, "ground_state": {"method": "r²SCAN", "program": "our DFT code", "energy_above_hull_meV_per_atom": 7, "magnetic_order": "ferromagnetic"}, "notes_on_the_results": {"notes": ["By Löwdin's projections, Al1's p orbital along the axis of Vzz holds 0.82 electrons, and the two across it 0.83 each on average; Al2's p orbital along the axis of Vzz holds 0.81 electrons, and the two across it 0.82 each on average. These counts move charge from anions to cations, so they compare only between sites with like neighbours, and to about 0.03 electron. In our tests an imbalance of under 0.2 electron followed the gradient poorly.", "At Co and Ni, a coarser mesh of k-points may change the gradient by up to a quarter, or by 0.04 × 10²¹ V/m² where it is small."]}, "run_times": {"this_property": ["Our DFT code, r²SCAN single point with electric field gradients, 2 runs (6 atoms, spin-polarised): 18 s (2,560 k-points) and 34 s (5,488 k-points) on 16 vCPUs (AMD EPYC).", "Our DFT code, r²SCAN single point (6 atoms, 1,152 k-points, spin-polarised): 45 s on 4 vCPUs (AMD EPYC).", "Together these used 17 vCPU-minutes."]}}